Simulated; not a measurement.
{"formula": "Sr6Mg23", "space_group": "Fm-3m", "property": "surface energy and work function", "of": {"face": "(1 0 0)", "terminations": ["4 Mg, with 4 Mg at 0.79 Å and Sr at 1.27 Å beneath it as cut", "Sr4Mg3, with 4 Mg at 1.82 Å beneath it as cut"]}, "method": {"name": "r²SCAN on a slab", "program": "dft", "known_error": "In our r²SCAN tests, work functions were 0.2 eV too low on average and up to 0.7 (37 faces of 16 crystals), and five elements' mean surface energies within 21% of measurement; compounds' are untested."}, "notes": ["The surface stress is rough: in our test on one face of a metal, it went from 0.8 to 1.9 N/m with the mesh and the thickness.", "The cut breaks 18.0 Sr–Mg (3.61 to 3.78 Å), 14.4 Mg–Mg (3.05 to 3.64 Å) and 3.6 Sr–Sr (4.37 Å) bonds per nm², for the two new faces together.", "The slab's two sides differ, so its energy and stress are their means, and any pair of numbers is in the order of the terminations.", "The slab is bare and stoichiometric. A learned potential (PET-OMat) chose its cut and starting positions, from which r²SCAN relaxed it, with its middle held. A reconstruction may have been missed, and no other thickness was tried."], "caution": "The crystal's structure or ground state is in some doubt; see the notes after the results.", "values": {"mean_surface_energy_J_per_m2": 0.66, "work_function_eV": [3.4, 2.81], "mean_tensile_surface_stress_averaged_over_directions_N_per_m": 0.3, "outer_atoms_move_out_from_slab_middle_A": [{"Mg": -0.32}, {"Sr": 0.04, "Mg": {"least": -0.28, "greatest": -0.01}}]}, "structure": {"cell": {"a": 14.894}, "sites": [["Sr", "24e", 0.2925, 0, 0], ["Mg", "4a", 0, 0, 0], ["Mg", "24d", 0, 0.25, 0.25], ["Mg", "32f", 0.1223, 0.1223, 0.1223], ["Mg", "32f", 0.3248, 0.3248, 0.3248]], "relaxed_in": "r²SCAN", "starting_structure": "a measured one from the Crystallography Open Database", "slab": {"atoms": 58, "thickness_A": 14.9, "surface_cell": {"a": 10.53, "b": 10.53, "gamma": 90.0}}}, "ground_state": {"method": "r²SCAN", "program": "dft", "energy_above_hull_meV_per_atom": 0, "magnetic_order": "none"}, "notes_on_the_results": {"notes": ["Another cut of this face gives 0.73 J/m², as the mean of its two sides.", "The remaining notes are on the crystal's structure and ground state.", "The crystal's relaxation moved far from the starting structure."]}, "run_times": {"this_property": ["The learned potential PET-OMat, first guess at the structure, which DFT may not use (29 atoms): 7 s on 4 vCPUs (Intel Xeon).", "The learned potential PET-OMat, screening and relaxations of candidate slabs, 4 runs: from 37 s (at most 112 atoms, 1 face) to 2.1 min (at most 200 atoms, 4 faces) on 16 vCPUs (AMD EPYC), summing to 5.1 min.", "r²SCAN relaxation in a fixed cell, 2 runs (58 atoms, 16 k-points, cell with vacuum): 5 s (5 steps) and 6 s (4 steps) on one H100 GPU.", "r²SCAN relaxation in a fixed cell, 5 runs (58 atoms, cell with vacuum): from 26 s (16 k-points, 4 steps) to 89 s (12 k-points, 4 steps) on 16 vCPUs, summing to 6.0 min.", "r²SCAN single point, 6 runs: from 2.0 min (58 atoms, 36 k-points, cell with vacuum) to 5.1 min (29 atoms, 312 k-points) on 4 vCPUs, summing to 23 min.", "r²SCAN single point, 4 runs (58 atoms, cell with vacuum): from 74 s (36 k-points) to 99 s (24 k-points) on 16 vCPUs (AMD EPYC), summing to 5.5 min.", "Together these used 6.0 vCPU-hours and 11 s of an H100.", "These runs were for 7 cuts of its faces together."]}}